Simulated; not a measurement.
{"formula": "TiRh4In3", "space_group": "I4/mmm", "property": "surface energy and work function", "of": {"face": "(1 0 1)", "termination": "half a plane of In, with Rh at 0.49 Å beneath it as cut"}, "method": {"name": "r²SCAN on a slab", "program": "dft", "known_error": "In our r²SCAN tests, work functions were 0.2 eV too low on average and up to 0.7 (37 faces of 16 crystals), and five elements' mean surface energies within 21% of measurement; compounds' are untested."}, "notes": ["The surface stress is rough: in our test on one face of a metal, it went from 0.8 to 1.9 N/m with the mesh and the thickness.", "The cut leaves half of one plane on each side, and a face that ends in a whole plane can have very different values.", "The slab is bare and stoichiometric. A learned potential (PET-OMat) chose its cut and starting positions, from which r²SCAN relaxed it. A reconstruction may have been missed, and no other thickness was tried."], "structure": {"cell": {"a": 4.309, "c": 13.783}, "sites": [["Ti", "2a", 0, 0, 0], ["Rh", "8g", 0, 0.5, 0.1195], ["In", "2b", 0, 0, 0.5], ["In", "4e", 0, 0, 0.2498]], "relaxed_in": "r²SCAN", "starting_structure": "a calculated one from the Alexandria database", "slab": {"atoms": 48, "thickness_A": 12.3, "surface_cell": {"a": 4.31, "b": 14.44, "gamma": 90.0}}}, "values": {"surface_energy_J_per_m2": 1.78, "work_function_eV": 4.36, "tensile_surface_stress_averaged_over_directions_N_per_m": 3.5, "outer_atoms_move_out_from_slab_middle_A": {"In": 0.03}}, "ground_state": {"method": "r²SCAN", "program": "dft", "energy_above_hull_meV_per_atom": 1, "magnetic_order": "none"}, "notes_on_the_results": {"notes": ["The cut breaks 25.7 Rh–In (2.71 to 2.81 Å), 12.9 Rh–Rh (3.05 Å), 6.4 In–In (3.05 Å), 6.4 Ti–In (3.05 Å) and 6.4 Ti–Rh (2.71 Å) bonds per nm², for the two new faces together.", "Another cut of this face gives 1.72 J/m², as the mean of its two sides."]}, "run_times": {"this_property": ["The learned potential PET-OMat, first guess at the structure, which DFT may not use (8 atoms): 11 s on 4 vCPUs (AMD EPYC).", "The learned potential PET-OMat, screening and relaxations of candidate slabs, 3 runs (at most 112 atoms): from 29 s (1 face) to 2.6 min (14 faces) on 16 vCPUs, summing to 3.7 min.", "r²SCAN relaxation in a fixed cell, 5 runs (cell with vacuum): from 31 s (16 atoms, 81 k-points, 5 steps) to 2.2 min (48 atoms, 25 k-points, 6 steps) on 16 vCPUs, summing to 6.8 min.", "r²SCAN single point, 7 runs: from 37 s (16 atoms, 832 k-points) to 2.7 min (40 atoms, 81 k-points, cell with vacuum) on 16 vCPUs, summing to 10 min.", "r²SCAN single point, 3 runs: from 36 s (16 atoms, 169 k-points, cell with vacuum) to 1.7 min (8 atoms, 1,664 k-points) on 4 vCPUs (Intel Xeon), summing to 3.2 min.", "Together these used 5.8 vCPU-hours.", "These runs were for 5 cuts of its faces together."]}}